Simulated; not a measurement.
{"formula": "Ca6SnO8", "space_group": "Fm-3m", "property": "Bader charges", "method": {"name": "r²SCAN, with Bader's analysis of the density", "program": "our DFT code", "known_error": "In our tests on over 100 crystals, our DFT code's and VASP's mean charges of an element differed by 0.01 e in the median, and by about 0.3 e at most, in perchlorates, where our DFT code's match a calculation with all the electrons."}, "notes": ["Sites are numbered by element in the order of the structure's list, and are given only where an element's atoms differ by 0.05 e or more.", "A Bader charge is not an oxidation state: in a salt it's usually smaller, and in an alloy it also counts how the atoms share the space.", "Our own script averages the atoms' charges, and gives any maximum of the density on a bond between two like atoms of a non-metal or metalloid to those atoms.", "The values leave out spin–orbit coupling.", "The remaining notes are on the crystal's structure and ground state.", "The gap in r²SCAN is typically 20 to 30% too narrow, by our tests."], "structure": {"cell": {"a": 9.522}, "sites": [["Ca", "24d", 0, 0.25, 0.25], ["Sn", "4a", 0, 0, 0], ["O", "8c", 0.25, 0.25, 0.25], ["O", "24e", 0.2208, 0, 0]], "relaxed_in": "r²SCAN", "starting_structure": "a calculated one, made by putting other elements into a structure from the Materials Project or the Crystallography Open Database and relaxing it with the learned potential PET-OMat"}, "values": {"mean_charges_e": {"Ca": 1.55, "Sn": 2.43, "O": -1.47}, "charges_of_unlike_sites_e": {"O1": -1.52, "O2": -1.45}, "mean_basin_volumes_Å3": {"Ca": 11.9, "Sn": 10.1, "O": 16.6}}, "ground_state": {"method": "r²SCAN", "program": "our DFT code", "energy_above_hull_meV_per_atom": 14, "magnetic_order": "none"}, "run_times": {"this_property": ["Our DFT code, r²SCAN single point with Bader charges (15 atoms, 6×6×6 k-mesh): 6 s on 4 vCPUs (AMD EPYC)."]}}